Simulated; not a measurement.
{"formula": "Ru2Rh", "space_group": "Cm", "property": "Bader charges", "method": {"name": "r²SCAN, with Bader's analysis of the density", "program": "our DFT code", "known_error": "In our tests on over 100 crystals, our DFT code's and VASP's mean charges of an element differed by 0.01 e in the median, and by about 0.3 e at most, in perchlorates, where our DFT code's match a calculation with all the electrons."}, "notes": ["A Bader charge is not an oxidation state: in a salt it's usually smaller, and in an alloy it also counts how the atoms share the space.", "Our own script averages the atoms' charges, and gives any maximum of the density on a bond between two like atoms of a non-metal or metalloid to those atoms.", "Electrons between the atoms, as in an electride, count as an atom's unless the density has a maximum there."], "caution": "The crystal's structure or ground state is in some doubt; see the notes after the results.", "values": {"mean_charges_e": {"Ru": 0.07, "Rh": -0.15}, "mean_basin_volumes_Å3": {"Ru": 13.5, "Rh": 13.7}}, "structure": {"cell": {"a": 9.767, "b": 2.702, "c": 6.347, "beta": 103.79}, "sites": [["Ru", "2a", 0, 0, 0], ["Ru", "2a", 0.0557, 0, 0.6129], ["Ru", "2a", 0.3346, 0, 0.6666], ["Ru", "2a", 0.6651, 0, 0.3363], ["Rh", "2a", 0.39, 0, 0.2812], ["Rh", "2a", 0.7208, 0, 0.9421]], "relaxed_in": "r²SCAN", "starting_structure": "a calculated one from the Alexandria database"}, "ground_state": {"method": "r²SCAN", "program": "our DFT code", "energy_above_hull_meV_per_atom": 20, "magnetic_order": "none"}, "notes_on_the_results": {"notes": ["The remaining notes are on the crystal's structure and ground state.", "The crystal lies 20 meV per atom above another structure of this formula, one from Alexandria in space group Cmcm."]}, "run_times": {"this_property": ["Our DFT code, r²SCAN single point with Bader charges (6 atoms, 1,152 k-points): 99 s on 4 vCPUs (Intel Xeon)."]}}